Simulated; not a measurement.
{"formula": "YRh2PdGa4", "space_group": "R-3m", "property": "electric field gradients and quadrupole couplings", "method": {"name": "r²SCAN", "program": "dft", "known_error": "In our tests on 74 crystals, 83 quadrupole couplings of various elements lay typically 10% from the measured ones, and within 25% four times in five, though small ones can be far off."}, "notes": ["The gradients are for atoms at rest. Vzz is the tensor's principal value of largest size. A coupling is the size of eQVzz/h, for the isotope's tabulated quadrupole moment Q (Stone, IAEA, INDC(NDS)-0833, 2021). A site's number counts its element's sites in the structure's order."], "caution": "Some of these results are doubtful; see the notes after them.", "structure": {"cell": {"a": 4.217, "c": 25.799}, "sites": [["Y", "3a", 0, 0, 0], ["Rh", "6c", 0, 0, 0.2322], ["Pd", "3b", 0, 0, 0.5], ["Ga", "6c", 0, 0, 0.1289], ["Ga", "6c", 0, 0, 0.399]], "relaxed_in": "r²SCAN", "starting_structure": "a calculated one from the Alexandria database"}, "values": {"sites": {"Y": {"Vzz_1e21_V_per_m2": 2.17, "asymmetry": 0.0}, "Rh": {"Vzz_1e21_V_per_m2": null}, "Pd": {"Vzz_1e21_V_per_m2": null}, "Ga1": {"Vzz_1e21_V_per_m2": 4.47, "asymmetry": 0.0, "Vzz_axis": "along c (towards a neighbouring Rh)", "isotope": "69Ga", "quadrupole_coupling_size_MHz": 18.5, "highest_NQR_line_MHz": 9.25}, "Ga2": {"Vzz_1e21_V_per_m2": -0.95, "asymmetry": 0.0, "Vzz_axis": "along c (towards a neighbouring Pd)", "isotope": "69Ga", "quadrupole_coupling_size_MHz": 3.92, "highest_NQR_line_MHz": 1.96}}}, "ground_state": {"method": "r²SCAN", "program": "dft", "energy_above_hull_meV_per_atom": 98, "magnetic_order": "none"}, "notes_on_the_results": {"notes": ["In 10²¹ V/m², Vzz comes out as +0.24 (asymmetry 0.00) at Rh and −0.25 (asymmetry 0.00) at Pd. That isn't given as a value, since it changes much with the k-points.", "At Ga2, a coarser mesh of k-points changes the gradient by 12%.", "By Löwdin's projections, Ga1's p orbital along the axis of Vzz holds 0.68 electrons, and the two across it 0.75 each on average; Ga2's p orbital along the axis of Vzz holds 0.79 electrons, and the two across it 0.73 each on average. These counts move charge from anions to cations, so they compare only between sites with like neighbours, and to about 0.03 electron. In our tests an imbalance of under 0.2 electron followed the gradient poorly.", "At Y, a coarser mesh of k-points may change the gradient by up to a quarter, or by 0.04 × 10²¹ V/m² where it is small."]}, "run_times": {"this_property": ["r²SCAN single point with electric field gradients (8 atoms, 3,200 k-points): 15 s on 16 vCPUs (Intel Xeon).", "r²SCAN single point with electric field gradients (8 atoms, 1,350 k-points): 38 s on 4 vCPUs (Intel Xeon).", "r²SCAN single point (8 atoms, 722 k-points): 38 s on 4 vCPUs (Intel Xeon).", "Together these used 9.1 vCPU-minutes."]}}